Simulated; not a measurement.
{"formula": "CsTlNpSe3", "space_group": "P2_1/m", "property": "electric field gradients and quadrupole couplings", "method": {"name": "r²SCAN+rVV10", "program": "dft", "known_error": "In our tests on 74 crystals, none a known magnet or with a U, 83 quadrupole couplings lay typically 10% from the measured ones, but small ones can be far off, and in four salts with nearly degenerate d orbitals Fe's Mössbauer splittings were mostly 1.6 to 3 times too large."}, "notes": ["The gradients are for atoms at rest. Vzz is the tensor's principal value of largest size. A coupling is the size of eQVzz/h, for the isotope's tabulated quadrupole moment Q (Stone, IAEA, INDC(NDS)-0833, 2021). A site's number counts its element's sites in the structure's order.", "Spin–orbit coupling is left out, which can move the gradients at and beside Tl and Np. In our tests it moved some heavy elements' by next to nothing, and Bi's in Bi₂Se₃ by over half.", "We haven't compared a gradient at Tl with measurement, so the known error doesn't cover it.", "The gradients are those of the magnetic state, whose order, uneven filling of the orbitals or slight distortion can give a site a gradient or an asymmetry that the structure's symmetry forbids. Where it makes a site's atoms differ, the largest is given. An NQR line leaves out the hyperfine field of that order, which would split it.", "The remaining notes are on the crystal's structure and ground state.", "A partly filled 5f shell has several states in r²SCAN, and a calculation can end in one that is up to 0.1 eV per atom above the lowest, with another gap and another ranking of the magnetic orders.", "The ground state's moments on neptunium are the spins alone, without the orbital moments that spin–orbit coupling brings. The real moments on neptunium, and their order, may be quite different, or they may vanish.", "r²SCAN puts the filled 5f levels of neptunium too high and the empty ones too low, so the real gap may be much wider than r²SCAN's.", "r²SCAN+rVV10 can choose the wrong magnetic order, or give one to a crystal that really has none."], "caution": "The crystal's structure or ground state is in some doubt; see the notes after the results.", "structure": {"cell": {"a": 8.942, "b": 4.282, "c": 10.433, "beta": 97.1}, "sites": [["Cs", "2e", 0.0899, 0.25, 0.1854], ["Tl", "2e", 0.752, 0.25, 0.5054], ["Np", "2e", 0.4134, 0.25, 0.8276], ["Se", "2e", 0.1489, 0.25, 0.6701], ["Se", "2e", 0.4758, 0.25, 0.3107], ["Se", "2e", 0.6859, 0.25, 0.0121]], "relaxed_in": "r²SCAN+rVV10", "starting_structure": "a calculated one from the Alexandria database"}, "values": {"sites": {"Cs": {"Vzz_1e21_V_per_m2": -12.0, "asymmetry": 0.02, "Vzz_axis": "at 41° to its shortest bond (to Se)", "isotope": "133Cs", "quadrupole_coupling_size_MHz": 0.994, "highest_NQR_line_MHz": 0.213}, "Tl": {"Vzz_1e21_V_per_m2": -7.86, "asymmetry": 0.24}, "Np": {"Vzz_1e21_V_per_m2": null}, "Se1": {"Vzz_1e21_V_per_m2": -5.24, "asymmetry": 0.46}, "Se2": {"Vzz_1e21_V_per_m2": 4.31, "asymmetry": 0.36}, "Se3": {"Vzz_1e21_V_per_m2": -0.78, "asymmetry": 0.28}}}, "ground_state": {"method": "r²SCAN+rVV10", "program": "dft", "energy_above_hull_meV_per_atom": 0, "magnetic_order": "antiferromagnetic", "kind_of_order_is_decided_in_this_method": false}, "notes_on_the_results": {"notes": ["In 10²¹ V/m², Vzz comes out as +12.1 (asymmetry 0.16) at Np. That isn't given as a value, since the f shell may be partly filled, and this calculation can't be relied on for which of its orbitals are filled.", "The remaining notes are on the crystal's structure and ground state.", "The magnetic order is undecided, since the lowest states are too close to rank with confidence.", "The gap depends on the order: in r²SCAN+rVV10 and on the same k-points, another state, with a net moment of 0.8 μB per formula unit, has a gap that is 0.08 eV narrower."]}, "run_times": {"this_property": ["r²SCAN+rVV10 single point with electric field gradients (24 atoms, 64 k-points, spin-polarised): 11 min on 16 vCPUs (Intel Xeon)."]}}